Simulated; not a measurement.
{"formula": "Ti5Zn2C3", "space_group": "R-3m", "property": "electric field gradients and quadrupole couplings", "method": {"name": "r²SCAN", "program": "dft", "known_error": "In our tests on 74 crystals, 83 quadrupole couplings of various elements lay typically 10% from the measured ones, and within 25% four times in five, though small ones can be far off."}, "notes": ["The gradients are for atoms at rest. Vzz is the tensor's principal value of largest size. A coupling is the size of eQVzz/h, for the isotope's tabulated quadrupole moment Q (Stone, IAEA, INDC(NDS)-0833, 2021). A site's number counts its element's sites in the structure's order."], "structure": {"cell": {"a": 3.056, "c": 48.248}, "sites": [["Ti", "3a", 0, 0, 0], ["Ti", "6c", 0, 0, 0.1906], ["Ti", "6c", 0, 0, 0.284], ["Zn", "6c", 0, 0, 0.0962], ["C", "3b", 0, 0, 0.5], ["C", "6c", 0, 0, 0.3603]], "relaxed_in": "r²SCAN", "starting_structure": "a calculated one, made by putting other elements into a structure from the Materials Project or the Crystallography Open Database and relaxing it with the learned potential PET-OMat"}, "values": {"sites": {"Ti1": {"Vzz_1e21_V_per_m2": -0.59, "asymmetry": 0.0, "isotope": "49Ti", "quadrupole_coupling_size_MHz": 3.51, "highest_NQR_line_MHz": 0.752}, "Ti2": {"Vzz_1e21_V_per_m2": 2.5, "asymmetry": 0.0, "isotope": "49Ti", "quadrupole_coupling_size_MHz": 15.0, "highest_NQR_line_MHz": 3.21}, "Ti3": {"Vzz_1e21_V_per_m2": 3.39, "asymmetry": 0.0, "isotope": "49Ti", "quadrupole_coupling_size_MHz": 20.3, "highest_NQR_line_MHz": 4.34}, "Zn": {"Vzz_1e21_V_per_m2": -10.6, "asymmetry": 0.0, "Vzz_axis": "along c", "isotope": "67Zn", "quadrupole_coupling_size_MHz": 31.2, "highest_NQR_line_MHz": 9.36}, "C1": {"Vzz_1e21_V_per_m2": 0.18, "asymmetry": 0.0}, "C2": {"Vzz_1e21_V_per_m2": 0.36, "asymmetry": 0.0}}}, "ground_state": {"method": "r²SCAN", "program": "dft", "energy_above_hull_meV_per_atom": 44, "magnetic_order": "none"}, "notes_on_the_results": {"notes": ["At Ti1, Ti2, Ti3, C1 and C2, a coarser mesh of k-points may change the gradient by up to a quarter, or by 0.04 × 10²¹ V/m² where it is small."]}, "run_times": {"this_property": ["r²SCAN single point with electric field gradients, 2 runs (10 atoms): 9 s (1,728 k-points) and 14 s (3,136 k-points) on 16 vCPUs (AMD EPYC)."]}}